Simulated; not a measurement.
{"formula": "Tl2Te2O5", "space_group": "P2_1/c", "property": "vacancy", "of": {"defect": "Tl vacancy", "site": ["Tl", "4e", 0.273, 0.5544, 0.0121], "charge": 0}, "method": {"name": "r²SCAN+rVV10 supercell, relaxed in a fixed cell", "program": "dft", "known_error": "In 25 pure metals the vacancy's energy was 0.3 eV from the measured one on average and up to 1.1 eV off, and five vacancies other than O's in compounds with a gap were 0.2 to 1.1 eV too low; no alloy or metallic compound was checked, and of magnetic compounds only two oxides, whose O vacancies were 0.3 and 0.9 eV too high."}, "notes": ["It is in a supercell of 108 atoms that repeats every 12.0 Å.", "In the compound the chemical potential of Tl is at most its element's, and wherever it is lower, the vacancy costs less by as much.", "Only the neutral defect was calculated, though in a crystal with a gap a charged one may cost less.", "An element's sites are numbered in the order in which the structure lists them.", "The values leave out spin–orbit coupling.", "The remaining notes are on the crystal's structure and ground state.", "The gap in r²SCAN+rVV10 is typically 20 to 30% too narrow, by our tests.", "With spin–orbit coupling a gap in r²SCAN+rVV10 is usually too narrow, so it needn't be nearer the real one than the gap without."], "caution": "Some of these results are doubtful; see the notes after them.", "structure": {"cell": {"a": 7.089, "b": 12.042, "c": 8.392, "beta": 115.87}, "sites": [["Tl", "4e", 0.009, 0.2125, 0.2773], ["Tl", "4e", 0.273, 0.5544, 0.0121], ["Te", "4e", 0.2823, 0.0297, 0.0036], ["Te", "4e", 0.4443, 0.2044, 0.7111], ["O", "4e", 0.2197, 0.173, 0.0956], ["O", "4e", 0.2272, 0.1274, 0.7376], ["O", "4e", 0.3814, 0.1548, 0.4811], ["O", "4e", 0.3764, 0.5462, 0.729], ["O", "4e", 0.4445, 0.5937, 0.4263]], "relaxed_in": "r²SCAN+rVV10", "starting_structure": "a calculated one from the Materials Project"}, "values": {"formation_energy_with_its_atom_put_in_its_element_eV": 2.39, "the_same_with_no_atom_moved_eV": 2.88, "element_as": "hcp Tl (space group P6_3/mmc)", "change_of_net_moment_muB": 1.0}, "ground_state": {"method": "r²SCAN+rVV10", "program": "dft", "energy_above_hull_meV_per_atom": 0, "magnetic_order": "none"}, "notes_on_the_results": {"notes": ["Of the sites that DFT relaxed, the cheapest is Tl2.", "Relaxing moves the nearest atoms: 6 O by up to 0.15 Å outwards. The only distance that shortens by 0.4 Å or more, to under 3.6 Å, is O–Tl, from 2.71 to 2.30 Å. One further Tl atom moves by 0.7 Å.", "The crystal's gap in r²SCAN+rVV10 is 2.81 eV, and the vacancy leaves 1.0 empty states in it, about 0.7 eV above the valence band.", "Many real oxides, nitrides and halides trap a hole on one or two anions beside a cation's vacancy, and a functional without exact exchange tends to spread it. So such a vacancy's empty levels may lie much deeper in the gap, and nothing here shows that it is a shallow acceptor.", "A learned potential (PET-OMat) gave DFT its first guesses, and found no other low minimum by pushing the atoms around this vacancy. From the undistorted crystal, DFT reached the same energy. Also relaxed: Tl1, 0.09 eV higher (its largest move is Te's 0.24 Å).", "The remaining notes are on the crystal's structure and ground state.", "The ground state's band edges weren't searched for again with spin–orbit coupling, so its gap with that may be too wide."]}, "run_times": {"this_property": ["The learned potential PET-OMat, relaxations of a supercell with a vacancy (107 atoms, 2 defect positions): 2.0 min on 16 vCPUs (AMD EPYC).", "r²SCAN+rVV10 relaxation in a fixed cell, 6 runs (4 k-points): from 47 s (107 atoms, 7 steps) to 4.4 min (107 atoms, spin-polarised, 7 steps) on 16 vCPUs, summing to 15 min.", "r²SCAN+rVV10 single point, 12 runs: from 20 s (36 atoms, 36 k-points) to 4.5 min (107 atoms, 12 k-points, spin-polarised) on 16 vCPUs, summing to 23 min.", "r²SCAN+rVV10 single point (36 atoms, 12 k-points): 39 s on 4 vCPUs (Intel Xeon).", "Together these used 11 vCPU-hours.", "Its runs, timed or not, include those on the perfect crystal, but not any shared ones behind its element's energy."]}}